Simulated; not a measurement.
{"material": "amorphous SiO₂/largely crystalline HfO₂ with an oxide layer of 75% Dy and 25% Lu", "family": "dipole layers between amorphous silica and largely crystalline hafnia", "design": {"dopant": "Dy", "codopant": "Lu", "share": 25}, "added_cations_1e14_per_cm2": {"Dy": 5.44, "Lu": 1.81}, "method": "Learned potentials made this structure. NEP89 quenched the two films, and PET-MAD relaxed them, and then, with every mass set to 25 u, melted the middle of the stack at 5000 K, held it at 3200 K for 4.5 ps, cooled it to 1400 K in 9 ps and then to 100 K, and relaxed it. r²SCAN in our DFT code at 500 eV (PAW, Γ point, dipole correction) then relaxed it for up to 12 steps, towards 0.12 eV/Å. Atoms tagged 0 stayed where the potentials put them, and those tagged 2 moved as one body. The undoped stacks' and crystalline oxides' values were calculated beforehand in our DFT code, with the same PAW files. A threshold shift is the vacuum step of a blank, which is the same stack with a layer of HfO₂, less this stack's. The learned potential is poor for open 4f shells, so it melted Y in place of Dy, and only the DFT relaxation tells the two apart. There Dy is trivalent, with its 4f electrons held in the core, so their levels are left out of the gap.", "check_against_measurements": "This method missed its check: for six elements, differences between mean shifts were 0.32 V off, where 0.25 was allowed and predicting no change gives 0.44. That supports a large change's direction, and not its size. The other quantities are unchecked. Measured with Dy alone, in other stacks: about −0.25 V from a 1 nm cap, of which an unknown share reached the interface (Van Elshocht et al., Journal of Vacuum Science and Technology B 27, 209, 2009). No measured shift was compared for Lu.", "limits": "There is no silicon channel, gate metal or fixed charge, and the layer was put at the interface by hand. The potentials have no explicit long-range electrostatics. PET-MAD's energies favour large dipoles more than r²SCAN's do, so it probably exaggerates differences between layers. The slab's free faces can set its gap. The melt's height is fixed by an assumed volume for each oxide, which the added thickness mostly repeats.", "note": "This is one small glass. Its step scatters from glass to glass by 0.6 to 1.2 V, depending on the layer, so only the mean of many is a prediction. A state's shares are as our DFT code divides it among the atoms, and another division would give other shares.", "caution": "Some of these results are doubtful; see the notes after them.", "zero_of_the_shifts": "The blank only adds HfO₂ to HfO₂, which should shift nothing, yet its vacuum step lies 0.26 ± 0.05 V from that of the stack with no layer, for an unknown cause. So the zero of these shifts is unsure by about that much, and those from the blank were mostly more negative than the measured ones.", "threshold_shift_of_all_cells_V": {"mean": -0.38, "standard_error": 0.07, "cells": 128, "mean_from_the_stack_with_no_layer": -0.116}, "r2SCAN": {"vacuum_step_hafnia_less_silica_eV": -1.284, "slab_gap_eV": 3.562, "highest_filled_state_shares": {"O": 0.95, "Si": 0.0, "Hf": 0.04, "Dy": 0.0, "Lu": 0.01}, "lowest_empty_state_shares": {"O": 0.44, "Si": 0.0, "Hf": 0.55, "Dy": 0.0, "Lu": 0.0}, "threshold_shift_V": -0.391, "largest_force_left_eV_per_angstrom": 0.224, "dopants": {"Dy": {"effective_coordination_number": 4.87, "oxygen_bond_angstrom": 2.239, "share_of_its_oxygens_on_Si": 0.44, "share_of_its_oxygens_on_Hf": 0.6}, "Lu": {"effective_coordination_number": 5.23, "oxygen_bond_angstrom": 2.206, "share_of_its_oxygens_on_Si": 0.3, "share_of_its_oxygens_on_Hf": 0.7}}, "Si_O_Si_bridges": 42, "oxygens_on_one_Si": 12, "O_O_bonds": 0}, "structure_from_the_learned_potentials": {"cell_angstrom": [10.5, 10.5, 29.0], "elements": "O O O Si O O O Si Si Si O O O O Si O O O O O O O O O O Si Si O O O Si Si O Si O O Si O O O Si Si Si O Si O O Si O O O O O O O O Si O Si O O Si Si O Si O Si Si O Si O O O Hf O O Hf O O Hf O O O Hf O O Hf Hf Hf O O Hf Hf O O O Hf Hf O O O O O O O Hf O Hf Hf Hf O O O O O O O Hf O O Hf O O Hf O Hf O O O Hf Hf O Hf O O O O O O O O Hf Hf O Dy Dy O O Dy Dy O O O Lu Dy O O Dy O O O O O Lu", "tags": "10011101101011011000001010011010111000100000101001110010001011000011011122122111111212222111221121222212211112121222111122112111111121211222212111111111111111111111", "positions_angstrom": [[6.562, 1.326, 11.486], [8.244, 7.063, 5.037], [1.873, 1.411, 6.856], [1.994, 3.156, 11.199], [1.37, 4.446, 12.003], [2.62, 6.487, 9.976], [1.326, 9.439, 7.125], [6.479, 6.641, 10.378], [9.877, 2.816, 9.44], [7.905, 9.722, 8.332], [7.019, 5.865, 13.69], [9.821, 8.393, 6.315], [7.131, 9.904, 9.721], [2.414, 1.982, 12.193], [4.308, 3.884, 6.245], [1.756, 8.71, 13.559], [5.882, 3.202, 9.816], [9.495, 9.501, 8.662], [7.973, 9.884, 5.121], [5.726, 4.216, 5.522], [7.394, 2.097, 5.389], [3.8, 10.243, 7.35], [8.238, 0.72, 16.218], [7.485, 3.846, 7.438], [7.284, 5.837, 9.176], [7.238, 3.66, 5.825], [0.405, 1.994, 6.605], [0.727, 2.647, 10.29], [5.714, 5.601, 11.41], [1.698, 5.361, 7.592], [1.11, 5.187, 13.39], [2.68, 9.256, 7.973], [3.254, 3.737, 10.325], [3.625, 7.804, 10.232], [8.505, 2.233, 10.104], [7.784, 0.582, 7.451], [1.443, 4.853, 6.061], [3.001, 4.612, 5.551], [5.156, 3.973, 13.441], [8.394, 4.509, 5.047], [8.338, 4.94, 8.296], [3.43, 1.327, 7.246], [1.965, 6.646, 8.531], [0.536, 7.417, 8.588], [6.884, 10.238, 11.318], [4.382, 4.26, 7.849], [9.506, 4.378, 9.254], [0.031, 8.687, 7.718], [7.431, 8.528, 7.294], [2.898, 9.228, 9.652], [8.189, 9.952, 12.311], [7.477, 7.492, 11.296], [0.649, 3.451, 5.968], [0.347, 5.81, 5.258], [5.634, 9.516, 11.994], [4.195, 2.248, 6.158], [9.213, 5.822, 5.573], [9.158, 5.789, 7.2], [6.308, 4.776, 12.688], [9.852, 1.128, 5.725], [10.28, 6.041, 13.555], [2.961, 7.648, 13.32], [8.248, 0.815, 5.897], [3.086, 7.684, 7.912], [8.273, 8.459, 5.878], [10.147, 2.132, 8.001], [0.795, 3.637, 16.149], [4.367, 3.328, 9.216], [3.798, 1.894, 8.718], [7.078, 2.667, 10.794], [3.475, 7.844, 11.831], [5.166, 7.488, 9.798], [9.117, 0.96, 21.688], [5.194, 9.797, 22.388], [8.369, 5.914, 19.263], [3.92, 2.654, 23.586], [5.393, 6.118, 22.076], [5.495, 0.962, 17.808], [9.475, 7.864, 21.213], [2.117, 4.083, 19.83], [0.962, 2.365, 20.356], [6.404, 9.056, 15.498], [0.352, 4.524, 19.071], [2.813, 7.68, 23.332], [8.806, 7.047, 16.781], [1.025, 4.33, 21.893], [5.287, 2.584, 22.046], [7.747, 0.918, 23.224], [0.355, 6.327, 21.876], [4.814, 3.366, 16.713], [1.234, 3.97, 14.543], [6.616, 0.573, 19.366], [2.573, 4.333, 23.195], [3.374, 9.635, 23.781], [8.888, 3.751, 21.353], [7.142, 6.792, 21.158], [10.454, 2.529, 22.152], [2.111, 0.78, 19.912], [5.992, 8.066, 22.877], [6.842, 5.905, 23.573], [3.779, 4.238, 21.55], [6.307, 4.303, 21.669], [10.418, 2.248, 16.239], [8.707, 9.439, 23.186], [1.118, 8.275, 22.423], [10.051, 6.074, 18.149], [8.259, 2.015, 18.666], [4.7, 8.234, 16.174], [7.644, 3.842, 19.706], [7.968, 7.539, 22.747], [6.15, 7.321, 17.547], [9.116, 2.588, 23.705], [7.799, 9.505, 18.461], [1.442, 2.663, 23.758], [1.543, 6.089, 23.637], [1.097, 0.672, 22.217], [0.069, 10.397, 19.679], [6.96, 7.673, 19.346], [8.68, 8.226, 14.469], [5.169, 6.543, 19.764], [10.204, 9.768, 21.624], [3.846, 7.708, 21.674], [5.955, 9.327, 20.282], [3.54, 1.668, 17.085], [6.13, 10.475, 23.963], [5.045, 5.431, 17.721], [2.693, 9.344, 19.629], [1.607, 0.831, 17.867], [3.25, 1.862, 15.113], [3.178, 7.295, 19.641], [9.918, 0.858, 17.776], [10.169, 9.656, 16.829], [7.879, 4.231, 23.071], [6.12, 2.546, 19.995], [6.41, 0.856, 21.659], [1.949, 6.127, 20.659], [6.814, 4.38, 17.951], [6.64, 2.67, 23.554], [9.272, 5.964, 23.083], [3.796, 0.858, 21.71], [3.998, 5.946, 23.595], [8.209, 8.942, 16.376], [2.672, 1.054, 23.356], [3.332, 5.202, 18.7], [9.999, 8.912, 12.986], [2.347, 0.519, 13.687], [10.338, 4.921, 16.44], [2.178, 3.464, 16.915], [6.61, 8.132, 13.274], [9.039, 1.667, 14.453], [4.544, 6.008, 15.924], [4.269, 8.011, 14.204], [8.06, 3.492, 15.178], [8.708, 5.695, 14.996], [1.756, 9.1, 17.512], [0.151, 0.383, 13.726], [3.256, 2.269, 19.186], [3.704, 4.138, 14.916], [7.408, 3.732, 11.995], [3.5, 9.952, 16.345], [0.963, 7.353, 18.539], [3.493, 7.666, 17.688], [2.466, 6.101, 13.71], [6.862, 2.602, 16.747]]}, "structure_after_r2SCAN": {"cell_angstrom": [10.5, 10.5, 29.0], "elements": "O O O Si O O O Si Si Si O O O O Si O O O O O O O O O O Si Si O O O Si Si O Si O O Si O O O Si Si Si O Si O O Si O O O O O O O O Si O Si O O Si Si O Si O Si Si O Si O O O Hf O O Hf O O Hf O O O Hf O O Hf Hf Hf O O Hf Hf O O O Hf Hf O O O O O O O Hf O Hf Hf Hf O O O O O O O Hf O O Hf O O Hf O Hf O O O Hf Hf O Hf O O O O O O O O Hf Hf O Dy Dy O O Dy Dy O O O Lu Dy O O Dy O O O O O Lu", "tags": "10011101101011011000001010011010111000100000101001110010001011000011011122122111111212222111221121222212211112121222111122112111111121211222212111111111111111111111", "positions_angstrom": [[6.304, 1.321, 11.269], [8.244, 7.063, 5.037], [1.873, 1.411, 6.856], [1.896, 3.07, 11.11], [1.121, 4.302, 11.84], [2.658, 6.48, 9.956], [1.326, 9.439, 7.125], [6.584, 6.725, 10.367], [9.806, 2.756, 9.436], [7.905, 9.722, 8.332], [6.827, 5.619, 13.734], [9.821, 8.393, 6.315], [7.118, 9.852, 9.713], [2.431, 1.972, 12.132], [4.308, 3.884, 6.245], [1.503, 8.4, 13.052], [5.809, 3.33, 9.788], [9.495, 9.501, 8.662], [7.973, 9.884, 5.121], [5.726, 4.216, 5.522], [7.394, 2.097, 5.389], [3.8, 10.243, 7.35], [8.07, 0.242, 16.031], [7.485, 3.846, 7.438], [7.344, 5.885, 9.183], [7.238, 3.66, 5.825], [0.405, 1.994, 6.605], [0.646, 2.438, 10.262], [5.772, 5.764, 11.438], [1.698, 5.361, 7.592], [0.908, 4.922, 13.295], [2.68, 9.256, 7.973], [3.113, 3.742, 10.24], [3.702, 7.778, 10.185], [8.394, 2.196, 10.027], [7.784, 0.582, 7.451], [1.443, 4.853, 6.061], [3.001, 4.612, 5.551], [4.956, 3.809, 13.101], [8.394, 4.509, 5.047], [8.338, 4.94, 8.296], [3.43, 1.327, 7.246], [1.965, 6.646, 8.531], [0.536, 7.417, 8.588], [6.866, 10.296, 11.293], [4.382, 4.26, 7.849], [9.483, 4.335, 9.263], [0.031, 8.687, 7.718], [7.431, 8.528, 7.294], [2.921, 9.21, 9.662], [8.265, 10.362, 12.151], [7.622, 7.553, 11.306], [0.649, 3.451, 5.968], [0.347, 5.81, 5.258], [5.733, 9.493, 12.067], [4.195, 2.248, 6.158], [9.213, 5.822, 5.573], [9.158, 5.789, 7.2], [6.177, 4.663, 12.585], [9.852, 1.128, 5.725], [10.02, 5.639, 13.542], [2.76, 7.386, 13.103], [8.248, 0.815, 5.897], [3.086, 7.684, 7.912], [8.273, 8.459, 5.878], [10.147, 2.132, 8.001], [0.647, 3.134, 15.924], [4.298, 3.349, 9.207], [3.798, 1.894, 8.718], [6.97, 2.651, 10.706], [3.661, 7.708, 11.794], [5.26, 7.54, 9.743], [8.892, 0.407, 21.456], [4.968, 9.244, 22.156], [8.123, 5.462, 18.961], [3.694, 2.101, 23.354], [5.167, 5.564, 21.844], [5.36, 0.461, 17.593], [9.249, 7.32, 20.984], [1.881, 3.557, 19.622], [0.729, 1.834, 20.112], [6.186, 8.519, 15.402], [0.082, 4.088, 18.948], [2.588, 7.127, 23.1], [8.67, 6.604, 16.434], [0.8, 3.777, 21.661], [5.061, 2.031, 21.814], [7.522, 0.364, 22.992], [0.13, 5.774, 21.644], [4.64, 2.809, 16.422], [1.14, 3.646, 14.373], [6.43, -0.0, 19.151], [2.348, 3.78, 22.963], [3.149, 9.082, 23.549], [8.668, 3.211, 21.126], [6.92, 6.242, 20.926], [10.229, 1.975, 21.921], [1.913, 0.248, 19.73], [5.767, 7.513, 22.645], [6.616, 5.352, 23.341], [3.554, 3.684, 21.318], [6.082, 3.75, 21.437], [10.266, 1.754, 15.94], [8.482, 8.886, 22.954], [0.893, 7.722, 22.191], [9.842, 5.607, 17.936], [8.117, 1.527, 18.441], [4.469, 7.725, 16.088], [7.446, 3.283, 19.457], [7.743, 6.986, 22.515], [5.864, 6.69, 17.342], [8.89, 2.034, 23.473], [7.542, 8.922, 18.234], [1.217, 2.11, 23.526], [1.318, 5.536, 23.405], [0.872, 0.118, 21.985], [-0.122, 9.858, 19.458], [6.714, 7.097, 19.103], [8.426, 8.352, 14.126], [4.923, 5.966, 19.556], [9.979, 9.214, 21.392], [3.621, 7.154, 21.442], [5.702, 8.79, 20.055], [3.358, 1.104, 16.895], [5.905, 9.921, 23.731], [4.776, 4.833, 17.469], [2.488, 8.822, 19.435], [1.406, 0.346, 17.675], [3.071, 1.289, 14.898], [2.945, 6.745, 19.439], [9.788, 0.428, 17.537], [10.004, 9.203, 16.642], [7.654, 3.678, 22.839], [5.963, 1.988, 19.774], [6.185, 0.303, 21.427], [1.775, 5.563, 20.498], [6.6, 3.826, 17.722], [6.415, 2.117, 23.322], [9.046, 5.41, 22.851], [3.571, 0.305, 21.478], [3.773, 5.392, 23.363], [8.076, 8.533, 16.125], [2.447, 0.501, 23.124], [3.073, 4.654, 18.478], [9.71, 8.695, 12.52], [2.2, 0.204, 13.288], [10.156, 4.368, 16.302], [2.005, 2.921, 16.713], [6.285, 7.829, 13.251], [8.825, 1.069, 14.144], [4.238, 5.433, 15.698], [3.933, 7.735, 14.165], [7.854, 2.927, 14.919], [8.498, 5.037, 14.901], [1.524, 8.601, 17.381], [0.086, 0.083, 13.394], [3.078, 1.717, 18.993], [3.538, 3.561, 14.629], [7.332, 3.702, 11.895], [3.38, 9.48, 16.4], [0.73, 6.858, 18.43], [3.193, 7.092, 17.484], [2.241, 5.872, 13.496], [6.693, 2.047, 16.527]]}, "notes_on_the_results": {"known_limit": "Where our DFT code holds a lanthanide's 4f shell in the core, it uses pslibrary's PAW files with an added f projector. That projector was set by agreement with VASP, so a repeat in VASP isn't wholly independent. "}, "run_times": ["melt and quench of 2 cells with the learned potential PET-MAD, 64 runs (164 atoms): 1,991 to 6,834 s each on 4 vCPUs (AMD EPYC, Intel Xeon).", "r²SCAN relaxation in our DFT code, 128 runs (164 atoms): 151 to 884 s each on 16 vCPUs (AMD EPYC, Intel Xeon).", "HSE06 single point in our DFT code, 4 runs (164 atoms): 485 to 964 s each on 16 vCPUs (AMD EPYC, Intel Xeon)."]}